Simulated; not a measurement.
{"series": "Responses to fields and strains: GaN with n Gd on cation sites, in a cell of 48 formula units, as a film at -2% strain", "what_changes": "the number n", "about": "These values are gathered from the members' own records, and the series may have further members that aren't given here. A pair of members is compared in the methods that have both. The methods disagree on it if two put it in opposite orders, each by more than any stated margin, and it's otherwise too close to tell if one is within that margin. Signs are counted likewise. A percentage is null where the mean size is within the margin. Agreement between methods doesn't show that they're right.", "quantities": [{"quantity": "the wurtzite phase's static permittivity along c", "methods_and_checks": ["DFT, for one domain at 0 K, from structures that the learned potential PET-MAD proposed. Each functional has its own relaxations. Against measurements, the static permittivity of stress-free cells in r²SCAN+rVV10 had errors of +0 to +1% (2 values) in GaN."], "members": [{"member": "n = 0 (Ga48N48)", "r²SCAN+rVV10": 10.3, "r²SCAN": 10.4, "PBEsol": 10.91, "LDA": 10.45}, {"member": "n = 4 (Ga44Gd4N48)", "r²SCAN+rVV10": 11.21, "r²SCAN": 11.31, "PBEsol": 11.83, "LDA": 11.38}, {"member": "n = 8 (Ga40Gd8N48)", "r²SCAN+rVV10": 12.09, "r²SCAN": 12.2, "PBEsol": 12.74, "LDA": 12.31}, {"member": "n = 16 (Ga32Gd16N48)", "r²SCAN+rVV10": 13.83, "r²SCAN": 13.94, "PBEsol": 14.52, "LDA": 14.12}], "agreement": {"margin": 0.05, "all methods": {"on_each_member's_sign": {"agree": 4, "disagree": 0}, "on_each_pair's_order": {"agree": 6, "disagree": 0}}, "r²SCAN against r²SCAN+rVV10": {"on_each_member's_sign": {"agree": 4, "disagree": 0}, "on_each_pair's_order": {"agree": 6, "disagree": 0}, "mean_difference": 0.105, "mean_absolute_difference_as_percent_of_the_mean_size": 0.9, "mean_absolute_difference_in_changes_between_members_as_percent_of_their_mean_size": 0.3}, "PBEsol against r²SCAN+rVV10": {"on_each_member's_sign": {"agree": 4, "disagree": 0}, "on_each_pair's_order": {"agree": 6, "disagree": 0}, "mean_difference": 0.642, "mean_absolute_difference_as_percent_of_the_mean_size": 5.4, "mean_absolute_difference_in_changes_between_members_as_percent_of_their_mean_size": 2.4}, "LDA against r²SCAN+rVV10": {"on_each_member's_sign": {"agree": 4, "disagree": 0}, "on_each_pair's_order": {"agree": 6, "disagree": 0}, "mean_difference": 0.207, "mean_absolute_difference_as_percent_of_the_mean_size": 1.7, "mean_absolute_difference_in_changes_between_members_as_percent_of_their_mean_size": 4.1}}}, {"quantity": "the wurtzite phase's e33, in C/m²", "methods_and_checks": ["DFT, for one domain at 0 K, from structures that the learned potential PET-MAD proposed. Each functional has its own relaxations. This quantity wasn't checked against measurements in GaN."], "members": [{"member": "n = 0 (Ga48N48)", "r²SCAN+rVV10": 0.59, "r²SCAN": 0.52, "PBEsol": 0.55, "LDA": 0.62}, {"member": "n = 4 (Ga44Gd4N48)", "r²SCAN+rVV10": 0.7, "r²SCAN": 0.64, "PBEsol": 0.66, "LDA": 0.73}, {"member": "n = 8 (Ga40Gd8N48)", "r²SCAN+rVV10": 0.76, "r²SCAN": 0.7, "PBEsol": 0.74, "LDA": 0.8}, {"member": "n = 16 (Ga32Gd16N48)", "r²SCAN+rVV10": 1.0, "r²SCAN": 0.94, "PBEsol": 1.01, "LDA": 1.06}], "agreement": {"margin": 0.015, "all methods": {"on_each_member's_sign": {"agree": 4, "disagree": 0}, "on_each_pair's_order": {"agree": 6, "disagree": 0}}, "r²SCAN against r²SCAN+rVV10": {"on_each_member's_sign": {"agree": 4, "disagree": 0}, "on_each_pair's_order": {"agree": 6, "disagree": 0}, "mean_difference": -0.0625, "mean_absolute_difference_as_percent_of_the_mean_size": 8.2, "mean_absolute_difference_in_changes_between_members_as_percent_of_their_mean_size": 2.3}, "PBEsol against r²SCAN+rVV10": {"on_each_member's_sign": {"agree": 4, "disagree": 0}, "on_each_pair's_order": {"agree": 6, "disagree": 0}, "mean_difference": -0.0225, "mean_absolute_difference_as_percent_of_the_mean_size": 3.6, "mean_absolute_difference_in_changes_between_members_as_percent_of_their_mean_size": 13.2}, "LDA against r²SCAN+rVV10": {"on_each_member's_sign": {"agree": 4, "disagree": 0}, "on_each_pair's_order": {"agree": 6, "disagree": 0}, "mean_difference": 0.04, "mean_absolute_difference_as_percent_of_the_mean_size": 5.2, "mean_absolute_difference_in_changes_between_members_as_percent_of_their_mean_size": 7.8}}}, {"quantity": "the wurtzite phase's d33 with its plane clamped, in pm/V", "methods_and_checks": ["DFT, for one domain at 0 K, from structures that the learned potential PET-MAD proposed. Each functional has its own relaxations. This quantity wasn't checked against measurements in GaN."], "members": [{"member": "n = 0 (Ga48N48)", "r²SCAN+rVV10": 1.31, "r²SCAN": 1.17, "PBEsol": 1.29, "LDA": 1.35}, {"member": "n = 4 (Ga44Gd4N48)", "r²SCAN+rVV10": 1.89, "r²SCAN": 1.74, "PBEsol": 1.89, "LDA": 1.96}, {"member": "n = 8 (Ga40Gd8N48)", "r²SCAN+rVV10": 2.38, "r²SCAN": 2.21, "PBEsol": 2.42, "LDA": 2.47}, {"member": "n = 16 (Ga32Gd16N48)", "r²SCAN+rVV10": 3.96, "r²SCAN": 3.78, "PBEsol": 4.24, "LDA": 4.15}], "agreement": {"margin": 0.05, "all methods": {"on_each_member's_sign": {"agree": 4, "disagree": 0}, "on_each_pair's_order": {"agree": 6, "disagree": 0}}, "r²SCAN against r²SCAN+rVV10": {"on_each_member's_sign": {"agree": 4, "disagree": 0}, "on_each_pair's_order": {"agree": 6, "disagree": 0}, "mean_difference": -0.16, "mean_absolute_difference_as_percent_of_the_mean_size": 6.7, "mean_absolute_difference_in_changes_between_members_as_percent_of_their_mean_size": 1.7}, "PBEsol against r²SCAN+rVV10": {"on_each_member's_sign": {"agree": 4, "disagree": 0}, "on_each_pair's_order": {"agree": 6, "disagree": 0}, "mean_difference": 0.075, "mean_absolute_difference_as_percent_of_the_mean_size": 3.6, "mean_absolute_difference_in_changes_between_members_as_percent_of_their_mean_size": 11.1}, "LDA against r²SCAN+rVV10": {"on_each_member's_sign": {"agree": 4, "disagree": 0}, "on_each_pair's_order": {"agree": 6, "disagree": 0}, "mean_difference": 0.0975, "mean_absolute_difference_as_percent_of_the_mean_size": 4.1, "mean_absolute_difference_in_changes_between_members_as_percent_of_their_mean_size": 5.6}}}, {"quantity": "the wurtzite phase's thickness coupling kt², in %", "methods_and_checks": ["DFT, for one domain at 0 K, from structures that the learned potential PET-MAD proposed. Each functional has its own relaxations. This quantity wasn't checked against measurements in GaN."], "members": [{"member": "n = 0 (Ga48N48)", "r²SCAN+rVV10": 0.8, "r²SCAN": 0.7, "PBEsol": 0.7, "LDA": 0.9}, {"member": "n = 4 (Ga44Gd4N48)", "r²SCAN+rVV10": 1.3, "r²SCAN": 1.1, "PBEsol": 1.2, "LDA": 1.4}, {"member": "n = 8 (Ga40Gd8N48)", "r²SCAN+rVV10": 1.7, "r²SCAN": 1.4, "PBEsol": 1.6, "LDA": 1.8}, {"member": "n = 16 (Ga32Gd16N48)", "r²SCAN+rVV10": 3.1, "r²SCAN": 2.8, "PBEsol": 3.2, "LDA": 3.4}], "agreement": {"margin": 0.15, "all methods": {"on_each_member's_sign": {"agree": 4, "disagree": 0}, "on_each_pair's_order": {"agree": 6, "disagree": 0}}, "r²SCAN against r²SCAN+rVV10": {"on_each_member's_sign": {"agree": 4, "disagree": 0}, "on_each_pair's_order": {"agree": 6, "disagree": 0}, "mean_difference": -0.225, "mean_absolute_difference_as_percent_of_the_mean_size": 13.0, "mean_absolute_difference_in_changes_between_members_as_percent_of_their_mean_size": 9.6}, "PBEsol against r²SCAN+rVV10": {"on_each_member's_sign": {"agree": 4, "disagree": 0}, "on_each_pair's_order": {"agree": 6, "disagree": 0}, "mean_difference": -0.05, "mean_absolute_difference_as_percent_of_the_mean_size": 5.8, "mean_absolute_difference_in_changes_between_members_as_percent_of_their_mean_size": 8.2}, "LDA against r²SCAN+rVV10": {"on_each_member's_sign": {"agree": 4, "disagree": 0}, "on_each_pair's_order": {"agree": 6, "disagree": 0}, "mean_difference": 0.15, "mean_absolute_difference_as_percent_of_the_mean_size": 8.7, "mean_absolute_difference_in_changes_between_members_as_percent_of_their_mean_size": 8.2}}}, {"quantity": "the wurtzite phase's C33, in GPa", "methods_and_checks": ["DFT, for one domain at 0 K, from structures that the learned potential PET-MAD proposed. Each functional has its own relaxations. Against measurements, the stiffness of stress-free cells in r²SCAN+rVV10 had errors of −2 to +5% (5 values) in GaN."], "members": [{"member": "n = 0 (Ga48N48)", "r²SCAN+rVV10": 449.0, "r²SCAN": 443.0, "PBEsol": 425.0, "LDA": 455.0}, {"member": "n = 4 (Ga44Gd4N48)", "r²SCAN+rVV10": 371.0, "r²SCAN": 367.0, "PBEsol": 351.0, "LDA": 375.0}, {"member": "n = 8 (Ga40Gd8N48)", "r²SCAN+rVV10": 322.0, "r²SCAN": 318.0, "PBEsol": 304.0, "LDA": 324.0}, {"member": "n = 16 (Ga32Gd16N48)", "r²SCAN+rVV10": 253.0, "r²SCAN": 249.0, "PBEsol": 239.0, "LDA": 255.0}], "agreement": {"margin": 1.5, "all methods": {"on_each_member's_sign": {"agree": 4, "disagree": 0}, "on_each_pair's_order": {"agree": 6, "disagree": 0}}, "r²SCAN against r²SCAN+rVV10": {"on_each_member's_sign": {"agree": 4, "disagree": 0}, "on_each_pair's_order": {"agree": 6, "disagree": 0}, "mean_difference": -4.5, "mean_absolute_difference_as_percent_of_the_mean_size": 1.3, "mean_absolute_difference_in_changes_between_members_as_percent_of_their_mean_size": 0.9}, "PBEsol against r²SCAN+rVV10": {"on_each_member's_sign": {"agree": 4, "disagree": 0}, "on_each_pair's_order": {"agree": 6, "disagree": 0}, "mean_difference": -19.0, "mean_absolute_difference_as_percent_of_the_mean_size": 5.4, "mean_absolute_difference_in_changes_between_members_as_percent_of_their_mean_size": 5.0}, "LDA against r²SCAN+rVV10": {"on_each_member's_sign": {"agree": 4, "disagree": 0}, "on_each_pair's_order": {"agree": 6, "disagree": 0}, "mean_difference": 3.5, "mean_absolute_difference_as_percent_of_the_mean_size": 1.0, "mean_absolute_difference_in_changes_between_members_as_percent_of_their_mean_size": 2.2}}}]}